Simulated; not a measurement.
{"formula": "YbPa3O8", "space_group": "Pm-3m", "property": "magnetic ground state among collinear orders", "method": {"name": "r²SCAN", "program": "dft", "known_error": "On compounds of Ce, Yb and the actinides in our tests, it told rightly whether a magnet has a net moment or is an antiferromagnet in 29 of 41, and gave moments to 30 of 43 that have no magnetic order. Its competing phases and elements may have used any of our builds. Put on one zero, their energies agreed within 0.13 meV per atom in nine of ten, but about one magnetic run in fifty ended in another state."}, "notes": ["The moments are spins alone, and a site's is that within a sphere whose radius is about 0.4 of its atom's shortest bond.", "The values with spin–orbit coupling rest on a further run, with no atom moved and the spins started along c. All the others leave it out.", "The polarisation is averaged over about 0.1 eV.", "Few compounds of Pa have been made, so a missing competing phase is likelier than usual.", "r²SCAN binds trivalent Yb too weakly, by about 0.6 eV for each Yb atom beyond its usual error, and divalent YbCl₂ by 0.4, in our tests against measurement. It also puts Yb's filled 4f levels too high, which narrows the gap of a compound of divalent Yb or closes it.", "A partly filled 5f shell has several states in r²SCAN, and a calculation can end in one that is up to 0.1 eV per atom above the lowest, with another gap and another ranking of the magnetic orders.", "The moments on protactinium are the spins alone, without the orbital moment, which opposes the spin and is usually as large or larger. The real moments on protactinium, and their order, may be quite different, or they may vanish.", "r²SCAN can give a metal moments that are too large, or that the real one lacks, and can choose the wrong order."], "caution": "Some of these results are doubtful; see the notes after them.", "values": {"magnetic_order": "ferrimagnetic", "kind_of_order_is_decided_in_this_method": false, "net_moment_μB_per_formula_unit": 1.0, "magnetisation_T": 0.074, "site_moments_μB": {"Yb": -0.33, "Pa": 0.34}, "spin_polarisation_at_fermi_level_percent": 92, "whole_band_gap_of_the_insulating_spin_eV": 0.94, "with_spin_orbit": {"sizes_of_spin_moments_μB": {"Yb": 0.28, "Pa": 0.04}, "net_spin_moment_μB_per_formula_unit": 0.14}, "without_it_on_the_same_k_points": {"sizes_of_spin_moments_μB": {"Yb": 0.34, "Pa": 0.35}, "net_spin_moment_μB_per_formula_unit": 1.0}, "list_of_orders": [{"order": "the ground state's order (spins opposed in none of the Yb–Yb pairs at 5.40 Å and all of the Pa–Yb pairs at 3.82 Å)", "energy_meV_per_magnetic_atom": -3.6}, {"order": "parallel spins", "energy_meV_per_magnetic_atom": 0}, {"order": "spins opposed in 1/3 of the Yb–Yb pairs at 5.40 Å (no moment on Pa)", "energy_meV_per_magnetic_atom": 9.1}]}, "structure": {"cell": {"a": 5.401}, "sites": [["Yb", "1a", 0, 0, 0], ["Pa", "3c", 0, 0.5, 0.5], ["O", "8g", 0.2556, 0.2556, 0.2556]], "relaxed_in": "r²SCAN", "starting_structure": "a guess, made by putting other elements into another crystal's structure, and relaxing or resizing it with learned potentials"}, "ground_state": {"method": "r²SCAN", "program": "dft", "energy_above_hull_meV_per_atom": 0}, "notes_on_the_results": {"notes": ["By their coarse meshes of k-points, the list's energies can be several meV off.", "The magnetic order is undecided, since the lowest states are too close to rank with confidence. One of them has a net moment of 1.4 μB per formula unit, and the values are for another. Spins are opposed in all of the Pa–Yb pairs at 3.82 Å and in none of the Pa–Pa pairs at 5.40 Å.", "This is the lowest state found from eight collinear starts. The list's distances and energies, per Yb or Pa atom, are from rougher runs with fewer k-points, on the structure relaxed from parallel spins. With the full k-points, and relaxed only where that promised a gain, this state lies 3.8 meV per Yb or Pa atom below parallel spins. Relaxing this order promised next to no gain, so its structure is the one to which the parallel start relaxed. The list leaves out further states, from +9.7 up.", "It is a half-metal, with its gap in the minority spin. The polarisation's average reaches an edge of that gap, so the polarisation isn't a half-metal's 100% in the other spin, and the crystal may only be near one. r²SCAN puts the filled 5f levels of protactinium too high and the empty ones too low, which can close a gap, and then makes its magnetic order and spin polarisation unreliable. Such salts are usually insulators, so the real crystal may well have a gap.", "Spin–orbit coupling takes the ground state's density of states at the Fermi level from 0.59 to 0.87 per eV per atom. So large a change may come from a sharp peak, and is then unreliable."]}}